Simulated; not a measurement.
{"molecule": "Se(vinyl)2", "what": "The cross section and rate for the ionisation of divinylselenium by electrons, with its polarisability, in the gas", "formula": "C4H6Se", "ligands": {"vinyl": "vinyl"}, "about": "Each species is calculated as one molecule in vacuum, in its lowest form found. Molecules are chosen to fill series, and some have never been made.", "series": ["The ions of M(vinyl)2, in the gas", "The ions of Se(vinyl)X, in the gas", "The ions of SeX2, in the gas", "The ions of SeH₂₋ₙ(vinyl)ₙ, in the gas", "The ions of SeMe₂₋ₙ(vinyl)ₙ, in the gas", "The ions of Se(vinyl)₂₋ₙClₙ, in the gas"], "method": {"structure": "The lowest form found of the neutral, a singlet, from starts that the learned potential OrbMol-v2 proposed. It was relaxed in ωB97X-D3(BJ), in PySCF.", "cross_section": "The binary-encounter-Bethe (BEB) model of Kim and Rudd (Phys. Rev. A 50, 3954), a formula with no fitted constant, on the binding and kinetic energies of Hartree–Fock orbitals from PySCF 2.15.1. Those are in def2-TZVP. The level with the largest share (96%) of the orbital that ωB97X-D3(BJ)'s ion lacks is moved to ωB97M-V's vertical ionisation energy, as is any that lies above that, and the others keep Hartree–Fock's energies, which are often too deep. The rates depend strongly on those levels, so they're rougher than the peak. It's the total over all the ions that a collision gives, but leaves out excitation followed by autoionisation. Orbitals of like energies are listed together. Atoms beyond Ne have that basis uncontracted, and SBKJC core potentials, after Huo and Kim (Chem. Phys. Lett. 319, 576). Ionisation from those cores is left out.", "on_G₀W₀'s_levels": "The same sum, on ωB97X-D3(BJ)'s orbitals in that basis, with their binding energies from PySCF's G₀W₀ (density-fitted, by analytic continuation), and with no level moved. Each estimates a band of the photoelectron spectrum, without spin–orbit coupling, though beyond about 20 eV a real band often breaks up into satellites. Levels that DFT puts deeper than 40 eV only keep DFT's energies, and are marked so. A level's make-up is Löwdin's, in the free atoms' orbitals.", "dipole_and_polarisability": "ωB97M-V without its VV10 term, in PySCF, with all electrons in x2c-TZVPPall and diffuse functions. The polarisability is the electronic part alone, from the dipole in small static fields."}, "checks_against_measurements": ["On 13 measured peak cross sections of main-group molecules (etchants, CO2 and halides of Si, Ga, Ge and Sn), BEB on Hartree–Fock's levels is off by a mean of 1.54 Å² (20.6%), and it misses the limits that were set beforehand (20% in values, 50% in their differences, and 85% of those with the right sign). Its mean signed error is -9.8%, and its largest is 3.71 Å². Its differences between related molecules are 38% off, and 10 of the 11 that are clearly not zero have the right sign. On those 13, BEB on G₀W₀'s levels is off by 22.7%, and misses the limits too. On 7 more (alcohols, oxides of nitrogen and C2H2), which are too few to judge, the two are off by 12.5% and 20.6%, or 16.1% and 19.5% with a rough value for SiMe4.", "The rates, and the cross sections away from the peak, aren't checked.", "On 240 measured photoelectron bands up to 20 eV, of 50 small closed-shell molecules with no metal (matched in order), G₀W₀ is off by a mean of 0.24 eV (1.6%) and at most 1.0 eV, which passes the limit of 3% that was set beforehand. On 58 measured first bands of closed shells, many with heavy atoms, G₀W₀ is off by a mean of 0.15 eV (1.3%) and at most 0.5 eV, which passes the limit of 3% that was set beforehand. Radicals' aren't checked.", "On 16 measured polarisabilities (of hydrides, halides, three metallocenes and OsO4), ωB97M-V is off by a mean of 0.31 Å³ (3.6%), which passes the limit of 6% that was set beforehand, as do its trends. It had no case like this one, so this counts as unchecked."], "vertical_ionisation_energy_eV": {"ωB97M-V": 8.12, "PBE0-D3(BJ)": 8.02, "r²SCAN-D4": 7.97, "B2GP-PLYP-D3(BJ)": 8.12, "CCSD(T)": 8.24}, "Hartree–Fock_orbitals_[binding_eV,kinetic_eV,electrons]": [[8.2, 21.6, 2, "moved to the ionisation energy"], [10.7, 27.0, 2], [11.8, 22.8, 2], [12.1, 24.1, 2], [13.0, 28.1, 2], [15.6, 29.5, 2], [16.1, 32.2, 2], [17.2, 29.5, 2], [17.7, 27.1, 2], [20.2, 30.4, 2], [21.7, 32.8, 2], [25.1, 25.5, 2], [28.4, 41.5, 2], [29.6, 33.0, 2], [306.1, 435.9, 8]], "BEB_cross_section_Å²": {"10 eV": 0.525, "12 eV": 1.23, "15 eV": 2.97, "20 eV": 5.84, "30 eV": 9.98, "50 eV": 13.2, "70 eV": 13.7, "100 eV": 13.0, "200 eV": 10.0, "500 eV": 5.76, "1000 eV": 3.46}, "its_peak": {"eV": 68, "Å²": 13.7}, "BEB_rate_coefficient_for_Maxwellian_electrons_m³_per_s": {"kT = 2 eV": {"value": 6.9e-16, "with_the_methods'_highest_and_lowest_ionisation_energies": [6.5e-16, 7.5e-16]}, "kT = 3 eV": {"value": 4.3e-15, "with_the_methods'_highest_and_lowest_ionisation_energies": [4.2e-15, 4.5e-15]}, "kT = 5 eV": {"value": 2.3e-14, "with_the_methods'_highest_and_lowest_ionisation_energies": [2.3e-14, 2.4e-14]}, "kT = 10 eV": {"value": 1.1e-13, "with_the_methods'_highest_and_lowest_ionisation_energies": [1e-13, 1.1e-13]}}, "on_G₀W₀'s_levels": {"G₀W₀_levels_[binding_eV,kinetic_eV,electrons,make-up]": [[8.2, 22.2, 2, "66% Se 4p, 32% C 2p"], [10.5, 28.4, 2, "80% C 2p"], [11.4, 25.3, 4, "55% C 2p, 32% Se 4p"], [12.3, 28.0, 2, "51% C 2p, 26% H 1s"], [14.4, 30.5, 2, "56% C 2p, 31% H 1s"], [14.8, 33.0, 2, "66% C 2p, 21% H 1s"], [15.8, 29.2, 2, "62% C 2p, 24% H 1s"], [16.2, 27.0, 2, "67% C 2p, 23% H 1s"], [18.3, 31.6, 2, "37% C 2p, 29% H 1s"], [19.5, 33.5, 2, "32% C 2s, 30% C 2p"], [21.9, 28.3, 2, "33% Se 4s, 31% C 2p"], [24.5, 42.2, 2, "66% C 2s"], [25.3, 30.4, 2, "52% C 2s, 24% Se 4s"], [280.1, 435.4, 8, "99% C 1s", "DFT's"]], "BEB_cross_section_Å²": {"10 eV": 0.481, "12 eV": 1.29, "15 eV": 3.2, "20 eV": 6.5, "30 eV": 11.1, "50 eV": 14.5, "70 eV": 14.9, "100 eV": 14.2, "200 eV": 10.9, "500 eV": 6.21, "1000 eV": 3.72}, "its_peak": {"eV": 66, "Å²": 14.9}, "BEB_rate_coefficient_for_Maxwellian_electrons_m³_per_s": {"kT = 2 eV": 7.1e-16, "kT = 3 eV": 4.6e-15, "kT = 5 eV": 2.5e-14, "kT = 10 eV": 1.2e-13}, "agreement": "Its first level, at 8.21 eV, is 1% above ωB97M-V's vertical ionisation energy. Its peak is 9% above that on Hartree–Fock's levels, and its rate at kT = 3 eV is 6% above theirs."}, "in_ωB97M-V": {"dipole_moment_D": 0.87, "mean_polarisability_Å³": 12.0}, "atoms_in_ωB97X-D3(BJ)_Å": "Se 0.000 0.000 0.000; C 2.665 -0.845 0.486; C 1.847 0.191 0.373; H 3.735 -0.696 0.600; H 2.302 -1.866 0.462; H 2.205 1.215 0.410; C -0.022 1.776 2.274; C -0.674 1.262 1.240; H -0.502 2.511 2.912; H 0.991 1.485 2.525; H -1.695 1.553 1.018", "run_times": ["ωB97X-D3(BJ) relaxations of a neutral species, with its vibrations, and its single points in four functionals and with spin–orbit coupling, and its ions at that structure, its Hartree–Fock orbitals and its dipole in small fields, in PySCF (11 atoms): 504 s on 4 vCPUs (AMD EPYC).", "ωB97X-D3(BJ) single points of a neutral and its cation, with the neutral's Hartree–Fock orbitals and G0W0 levels, in PySCF (11 atoms): 77 s on 4 vCPUs (AMD EPYC)."]}